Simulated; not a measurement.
{"formula": "Na2ZnPtO4", "space_group": "P2/m", "property": "relaxed structure and formation energy", "method": {"name": "r²SCAN", "program": "our DFT code", "known_error": "On oxides and halides in our tests, it missed measured formation enthalpies by 0.07 eV per atom and volumes by 1% on average. Its competing phases and elements may have used any of our builds. Put on one zero, their energies agreed within 0.13 meV per atom in nine of ten, but about one magnetic run in fifty ended in another state."}, "notes": ["A learned potential took the relaxation's first steps, and DFT finished it. No distortion of lower symmetry was looked for, except any that an order of spins or orbitals brings, so the crystal may be unstable against one.", "The values with spin–orbit coupling rest on a further run, with no atom moved. All the others leave it out. In our tests on six compounds, our DFT code and VASP differed by 0.01 eV per atom on average in the coupling's effect on the formation energy.", "The hull is built from a list of measured and predicted phases of these elements, in the same method. Most of those were relaxed by a learned potential and then loosely by DFT, which in a few left the potential's cell as it was.", "In our tests the cohesive energies of 22 transition metals missed by 0.4 eV per atom on average, and a compound carries its elements' errors in proportion.", "A label such as Na1 counts that element's sites, in the structure's order.", "The formation energy is relative to bcc Na, hcp Zn, fcc Pt and O₂ molecules.", "Our list of phases has no other structure of this formula, so none was compared.", "The gap of an oxide of Zn, Cd, In or tetravalent Sn in r²SCAN is often half the real one."], "structure": {"cell": {"a": 5.422, "b": 3.099, "c": 5.525, "beta": 109.46}, "sites": [["Na", "1a", 0, 0, 0], ["Na", "1e", 0.5, 0.5, 0], ["Zn", "1f", 0, 0.5, 0.5], ["Pt", "1g", 0.5, 0, 0.5], ["O", "2m", 0.2448, 0, 0.7037], ["O", "2n", 0.2826, 0.5, 0.2964]], "relaxed_in": "r²SCAN", "before_relaxation": {"source": "a calculated one, made by putting other elements into a structure from the Materials Project or the Crystallography Open Database and relaxing it with the learned potential PET-OMat", "space_group": "P2/m", "cell": {"a": 5.543, "b": 3.137, "c": 5.572, "beta": 109.62}, "sites": [["Na", "1a", 0, 0, 0], ["Na", "1e", 0.5, 0.5, 0], ["Zn", "1f", 0, 0.5, 0.5], ["Pt", "1g", 0.5, 0, 0.5], ["O", "2m", 0.2459, 0, 0.7018], ["O", "2n", 0.2852, 0.5, 0.297]]}}, "values": {"formation_energy_eV_per_atom": -1.392, "energy_above_hull_meV_per_atom": 19, "cohesive_energy_eV_per_atom": 3.98, "band_gap_eV": 1.36, "gap_is_direct": false, "least_direct_gap_eV": 1.81, "density_g_per_cm3": 7.03, "volume_Å3_per_atom": 10.94, "magnetic_order": "none", "formation_energy_with_spin_orbit_eV_per_atom": -1.403, "band_gap_with_spin_orbit_eV": 1.44, "least_direct_gap_with_spin_orbit_eV": 1.83, "dimensions_of_bonding": 3, "is_polar": false, "nearest_neighbours_Å": {"Pt–O": 2.04, "Zn–O": 2.11, "Na–O": 2.31}, "neighbours": {"Na1": "6 O (4 at 2.40 and 2 at 2.43 Å) [NaO₆ octahedron, angles 80 to 100°]", "Na2": "6 O (2 at 2.31 and 4 at 2.34 Å) [NaO₆ octahedron, angles 80 to 100°]", "Zn": "6 O (4 at 2.11 and 2 at 2.18 Å) [ZnO₆ octahedron, angles 81 to 99°]", "Pt": "6 O (4 at 2.04 and 2 at 2.05 Å) [PtO₆ octahedron, angles 81 to 99°]", "O1": "1 Pt at 2.05 Å, 2 Zn at 2.11 Å and 3 Na (2 at 2.34 and 1 at 2.43 Å)", "O2": "2 Pt at 2.04 Å, 1 Zn at 2.18 Å and 3 Na (1 at 2.31 and 2 at 2.40 Å)"}, "shortest_distances_of_other_pairs_Å": {"Na–Na": 3.1, "Zn–Zn": 3.1, "Pt–Pt": 3.1, "Zn–Pt": 3.12, "Na–Zn": 3.16, "Na–Pt": 3.16}, "lowest_mixture_of_other_formulas": [{"formula": "Na2PtO3", "space_group": "Fddd", "share_of_atoms": 0.75, "formation_energy_eV_per_atom": -1.335, "structure_is_from": "the Materials Project"}, {"formula": "ZnO", "space_group": "P6_3mc", "share_of_atoms": 0.25, "formation_energy_eV_per_atom": -1.636, "structure_is_from": "the Materials Project"}], "energy_above_that_mixture_meV_per_atom": 19}, "notes_on_the_results": {"notes": ["Through its 6 O, Na1 shares edges with 6 Na, 4 Zn and 2 Pt, and corners with 6 Pt. Through its 6 O, Na2 shares edges with 6 Na, 2 Zn and 4 Pt, and corners with 6 Zn. Through its 6 O, Zn shares edges with 6 Na, 2 Zn and 4 Pt, and corners with 6 Na. Through its 6 O, Pt shares edges with 6 Na, 4 Zn and 2 Pt, and corners with 6 Na.", "No moments survive from a start with parallel spins.", "The band gap is indirect, from the zone-boundary point k = (0, 0, 0.5) to the zone-boundary point k = (0.5, 0, −0.5). The least direct gap lies at the zone-boundary point k = (0.5, 0, −0.5). Here k is in the reciprocal axes of the conventional cell."]}, "run_times": {"relaxation_and_ground_state": ["The learned potential PET-MAD, first guess at the structure, which DFT may not use (8 atoms): 14 s on 4 vCPUs (AMD EPYC).", "Our DFT code, r²SCAN single point, 3 runs (8 atoms): from 4 s (80 k-points) to 10 s (96 k-points, spin-polarised) on 4 vCPUs, summing to 21 s.", "Our DFT code, r²SCAN relaxation (8 atoms, 96 k-points, 5 steps): 6 s on 4 vCPUs (AMD EPYC 9R45).", "Our DFT code, r²SCAN single point with band energies, 2 runs (8 atoms, 96 k-points): 7 s (bands at 20 k-points) and 11 s (bands at 212 k-points) on 4 vCPUs (Intel Xeon).", "Our DFT code, r²SCAN+SOC single point with band energies (8 atoms, 80 k-points, bands at 13 k-points): 7 s on 4 vCPUs (AMD EPYC).", "Together these used 4.4 vCPU-minutes."]}}